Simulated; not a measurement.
{"formula": "V2O5", "space_group": "P2_1/c", "property": "lattice thermal conductivity", "of": {"temperature_K": 300}, "method": {"name": "the phonons' Boltzmann equation by relaxation times, with three-phonon and isotope scattering, and wave-like tunnelling between branches, on forces from r²SCAN+rVV10", "program": "The DFT code and phono3py 4.13, with our own scripts for the force constants", "known_error": "In our tests near 300 K, some in PBEsol, crystals that were too anharmonic for this method or had imaginary modes came out at 0.3 to 4 times the measured value."}, "notes": ["An element's sites are numbered in the order in which the structure lists them.", "Wavevectors q are in the reciprocal axes of the conventional cell.", "The remaining notes are on the crystal's structure and ground state.", "In our tests on thirteen oxides of pentavalent V, the gap in r²SCAN was from 13% narrower than the measured one to 30% wider, and more often wider."], "caution": "Some of these results are doubtful; see the notes after them.", "structure": {"cell": {"a": 5.078, "b": 5.363, "c": 7.907, "beta": 114.57}, "sites": [["V", "4e", 0.2901, 0.0352, 0.219], ["O", "2a", 0, 0, 0], ["O", "4e", 0.1864, 0.5587, 0.8712], ["O", "4e", 0.4305, 0.1573, 0.7801]], "relaxed_in": "r²SCAN+rVV10", "starting_structure": "a calculated one from the Alexandria database"}, "values": {"conductivity_W_per_m_K": null}, "ground_state": {"method": "r²SCAN+rVV10", "program": "dft", "energy_above_hull_meV_per_atom": 63, "magnetic_order": "none"}, "notes_on_the_results": {"notes": ["The conductivity isn't settled, since the fitted force constants give imaginary phonons, among them one of 12i cm⁻¹ at q = (0, 1/4, 1/6) (in the Brillouin zone of P2_1/c), with 63% of its kinetic energy on O (39% on O2 and 19% on O3) and 37% on V, so the crystal may be unstable at 0 K in this method, though the error from the fit or the k-points can be as large in a soft mode.", "With the imaginary modes simply left out, phono3py gives 1.6 W/(m K) at 300 K, as a mean over directions, with principal values from 1.1 to 2.0. That is by relaxation times and tunnelling, and without four-phonon scattering. It may be far off, and counts as no value. In our test in DFT, five real crystals with modes of up to 110i cm⁻¹ came out at 0.3 to 1.9 times their measured conductivities.", "Its harmonic spectrum, by frozen waves, leaves it unsettled whether any mode is imaginary.", "The remaining notes are on the crystal's structure and ground state.", "The crystal lies 63 meV per atom above another structure of this formula, one from our own calculations in space group P4/n.", "Another structure of this formula, a measured one (COD 2020756) in space group Pmmn, lies 49 meV per atom below the crystal."]}, "run_times": {"this_property": ["Drawing of randomly displaced supercells: 2 s on 4 vCPUs (AMD EPYC).", "r²SCAN+rVV10 single point, 102 runs: from 7 s (56 atoms, 4 k-points) to 25 s (70 atoms, 2×2×2 k-mesh) on 16 vCPUs (AMD EPYC), summing to 22 min.", "r²SCAN+rVV10 single point, 2 runs (42 atoms, 6 k-points): 22 s each on 4 vCPUs (AMD EPYC).", "r²SCAN DFPT permittivity and Born charges with their ground state (14 atoms, 80 k-points, further k-points of its own for the field's response): 13 s on 16 vCPUs (AMD EPYC).", "phono3py, harmonic phonons, after a fit of force constants to given forces (14 atoms, 567 q-points): 82 s on 16 vCPUs (AMD EPYC).", "phono3py, phonon Boltzmann transport by relaxation times with three-phonon scattering, after a fit of force constants to given forces (14 atoms, 567 q-points): 4.1 min on 16 vCPUs (AMD EPYC).", "Together these used 7.4 vCPU-hours."]}}